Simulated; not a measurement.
{"formula": "Ti2Ni9Rh", "space_group": "P4/mmm", "property": "relaxed structure and formation energy", "method": {"name": "r²SCAN", "program": "dft", "known_error": "On magnetic metals in our tests, it missed measured formation enthalpies by 0.08 eV per atom and volumes by 2% on average. Its competing phases and elements may have used any of our builds. Put on one zero, their energies agreed within 0.13 meV per atom in nine of ten, but about one magnetic run in fifty ended in another state."}, "notes": ["A learned potential took the relaxation's first steps, and DFT finished it. No distortion of lower symmetry was looked for, except any that an order of spins or orbitals brings, so the crystal may be unstable against one.", "The hull is built from a list of measured and predicted phases of these elements, in the same method. Most of those were relaxed by a learned potential and then loosely by DFT, which in a few left the potential's cell as it was.", "In our tests the cohesive energies of 22 transition metals missed by 0.4 eV per atom on average, and a compound carries its elements' errors in proportion.", "The states at the Fermi level are averaged over about 0.1 eV.", "A label such as Ni1 counts that element's sites, in the structure's order.", "The formation energy is relative to ω-Ti (lower in r²SCAN than its usual form), ferromagnetic fcc Ni and fcc Rh.", "Our list of phases has no other structure of this formula, so none was compared.", "The calculation leaves out spin–orbit coupling, which is strong on Rh, and can change or remove the moments, and with them the order and any gap.", "r²SCAN can give a metal moments that are too large, or that the real one lacks, and can choose the wrong order."], "caution": "Some of these results are doubtful; see the notes after them.", "values": {"formation_energy_eV_per_atom": -0.255, "energy_above_hull_meV_per_atom": 85, "cohesive_energy_eV_per_atom": 4.98, "band_gap_eV": 0.0, "states_at_fermi_level_per_eV_per_atom": 0.73, "unenhanced_sommerfeld_coefficient_mJ_per_K2_per_mol_of_atoms": 1.71, "density_g_per_cm3": 8.78, "volume_Å3_per_atom": 11.45, "magnetic_order": "antiferromagnetic", "kind_of_order_is_decided_in_this_method": false, "net_moment_μB_per_formula_unit": 0.0, "dimensions_of_bonding": 3, "is_polar": false, "nearest_neighbours_Å": {"Ni–Ni": 2.52, "Ni–Rh": 2.52, "Ti–Ni": 2.52}, "neighbours": {"Ti": "12 Ni (8 at 2.52 and 4 at 2.53 Å) [cuboctahedron]", "Ni1": "4 Rh at 2.52 Å and 8 Ni at 2.55 Å [cuboctahedron]", "Ni2": "8 Ni at 2.52 Å and 4 Ti at 2.53 Å [cuboctahedron]", "Ni3": "8 Ni (4 at 2.52 and 4 at 2.53 Å) and 4 Ti at 2.52 Å [cuboctahedron]", "Ni4": "2 Ti at 2.52 Å, 8 Ni (4 at 2.52, 2 at 2.53 and 2 at 2.55 Å) and 2 Rh at 2.55 Å [cuboctahedron]", "Rh": "12 Ni (4 at 2.52 and 8 at 2.55 Å) [cuboctahedron]"}, "shortest_distances_of_other_pairs_Å": {"Ti–Ti": 3.57, "Rh–Rh": 3.57, "Ti–Rh": 3.59}, "lowest_mixture_of_other_formulas": [{"formula": "TiNi3", "space_group": "P6_3/mmc", "share_of_atoms": 0.333, "formation_energy_eV_per_atom": -0.465, "structure_is_from": "the Materials Project"}, {"formula": "TiNi2Rh", "space_group": "P4/mmm", "share_of_atoms": 0.333, "formation_energy_eV_per_atom": -0.556, "structure_is_from": "Alexandria"}, {"formula": "Ni", "share_of_atoms": 0.333}], "energy_above_that_mixture_meV_per_atom": 85}, "structure": {"cell": {"a": 3.57, "c": 10.782}, "sites": [["Ti", "2g", 0, 0, 0.3332], ["Ni", "1c", 0.5, 0.5, 0], ["Ni", "2e", 0, 0.5, 0.5], ["Ni", "2h", 0.5, 0.5, 0.3351], ["Ni", "4i", 0, 0.5, 0.1685], ["Rh", "1a", 0, 0, 0]], "relaxed_in": "r²SCAN", "before_relaxation": {"source": "a calculated one from the Alexandria database", "space_group": "P4/mmm", "cell": {"a": 3.61, "c": 10.856}, "sites": [["Ti", "2g", 0, 0, 0.3326], ["Ni", "1c", 0.5, 0.5, 0], ["Ni", "2e", 0, 0.5, 0.5], ["Ni", "2h", 0.5, 0.5, 0.3348], ["Ni", "4i", 0, 0.5, 0.17], ["Rh", "1a", 0, 0, 0]]}}, "notes_on_the_results": {"notes": ["The magnetic order is undecided, since the lowest states are too close to rank with confidence."]}, "run_times": {"relaxation_and_ground_state": ["The learned potential PET-OMat, first guess at the structure, which DFT may not use (12 atoms): 10 s on 4 vCPUs (AMD EPYC).", "r²SCAN single point, 16 runs (12 atoms): from 14 s (256 k-points, light settings) to 74 s (256 k-points, spin-polarised, light settings) on 4 vCPUs (Intel Xeon), summing to 12 min.", "r²SCAN single point, 7 runs (spin-polarised): from 16 s (12 atoms, 784 k-points) to 52 s (24 atoms, 392 k-points) on 16 vCPUs, summing to 3.0 min.", "r²SCAN relaxation (12 atoms, 288 k-points, spin-polarised, 6 steps): 11 s on 16 vCPUs (AMD EPYC).", "r²SCAN single point, 5 runs (24 atoms, 128 k-points, spin-polarised, light settings): 96 s to 12 min each on 16 vCPUs, summing to 25 min.", "r²SCAN single point with band energies (24 atoms, 392 k-points, bands at 100 k-points, spin-polarised): 54 s on 16 vCPUs (AMD EPYC).", "Together these used 8.7 vCPU-hours."]}}